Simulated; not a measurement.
{"formula": "Cs2Li2SrF7", "space_group": "C2/m", "property": "band gap", "method": {"name": "HSE06, without phonons or spin–orbit coupling", "program": "dft", "known_error": "In our tests HSE06 and r²SCAN disagreed on which magnets are half-metals, as on Co₂MnSi and Co₂FeSi, and we have no test of one spin's gap against measurement."}, "notes": ["HSE06 exaggerates a metal's splitting of the spins, and can make a half-metal of one that really has no such gap, or no moments.", "The calculation keeps the crystal's symmetry, so it could miss a gap that needs orbitals or charges to order, or atoms to pair.", "The remaining notes are on the crystal's structure and ground state.", "r²SCAN can give a metal moments that are too large, or that the real one lacks, and can choose the wrong order."], "caution": "The crystal's structure or ground state is in some doubt; see the notes after the results.", "structure": {"cell": {"a": 5.834, "b": 5.725, "c": 11.319, "beta": 103.41}, "sites": [["Cs", "4i", 0.1859, 0, 0.3587], ["Li", "4i", 0.405, 0, 0.824], ["Sr", "2a", 0, 0, 0], ["F", "2b", 0, 0.5, 0], ["F", "4i", 0.3152, 0, 0.647], ["F", "8j", 0.1636, 0.2533, 0.8514]], "relaxed_in": "r²SCAN", "starting_structure": "a calculated one from the Alexandria database"}, "values": {"band_gap_eV": 0.0, "gap_of_one_spin_eV": 8.74, "sizes_of_the_largest_moments_within_atomic_spheres_μB": {"F": 0.44}}, "ground_state": {"method": "r²SCAN", "program": "dft", "energy_above_hull_meV_per_atom": 67, "band_gap_eV": 0.0, "magnetic_order": "ferromagnetic", "kind_of_order_is_decided_in_this_method": false}, "notes_on_the_results": {"notes": ["It is a half-metal in HSE06: the majority spin has a gap of 8.74 eV, with the Fermi level about 0.4 eV above the gap's lower edge.", "In r²SCAN it is a half-metal too.", "The remaining notes are on the crystal's structure and ground state.", "The magnetic order is undecided, since the lowest states are too close to rank with confidence.", "The ground state's Fermi level lies about 0.1 eV below a gap of about 7.3 eV, with 1 hole between them for every 12 atoms. The crystal's carriers and moments are those of holes in its anions' p bands. A functional without exact exchange spreads such holes too far, and so can a hybrid on the same symmetric structure. A real crystal would probably trap them, on single anions or in bonds between two, and not be a magnetic metal."]}, "run_times": {"this_property": ["HSE06 single point with band energies (12 atoms, 98 k-points, bands at 11 k-points, spin-polarised): 33 s on 16 vCPUs (AMD EPYC)."]}}